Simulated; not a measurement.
{"formula": "Na2ThPuSe4", "space_group": "P2/m", "property": "relaxed structure and formation energy", "method": {"name": "r²SCAN+rVV10", "program": "dft", "known_error": "On compounds of Pa to Cm in our tests, with or without rVV10, it missed over 50 measured formation enthalpies by 0.07 to 0.08 eV per atom and 147 volumes by 2.2% on average."}, "notes": ["A learned potential took the relaxation's first steps, and DFT finished it. No distortion of lower symmetry was looked for, except any that an order of spins or orbitals brings, so the crystal may be unstable against one.", "The values with spin–orbit coupling rest on a further run, with no atom moved and the spins started along c. All the others leave it out. With Pa to Cm we haven't tested the coupling's effect on the formation energy against measurement, and it can differ much between functionals and between programs.", "The hull is built from a list of measured and predicted phases of these elements, in the same method. Most of those were relaxed by a learned potential and then loosely by DFT, which in a few left the potential's cell as it was.", "In our tests the cohesive energies of Th to Cm missed by up to 1 eV per atom.", "The density takes Pu's mass number as 244.", "The states at the Fermi level are averaged over about 0.1 eV.", "A label such as Na1 counts that element's sites, in the structure's order.", "The formation energy is relative to bcc Na, fcc Th, distorted δ-Pu (not its usual form, antiferromagnetic in r²SCAN+rVV10, unlike the real metal) and trigonal Se.", "Our list of phases has no other structure of this formula, so none was compared.", "A partly filled 5f shell has several states in r²SCAN, and a calculation can end in one that is up to 0.1 eV per atom above the lowest, with another gap and another ranking of the magnetic orders. In our tests, r²SCAN's volumes for metals with moments on plutonium ran from 6% too small to 10% too large.", "The moments on plutonium are the spins alone, without the orbital moment, which opposes the spin and is usually as large or larger. The real moments on plutonium, and their order, may be quite different, and in many such metals they vanish. With five 5f electrons plutonium's real moment is about 1 μB at most, and with six it is zero, so a larger spin here doesn't mean a larger real moment.", "Thorium and plutonium have no stable isotopes, so this crystal is radioactive.", "r²SCAN+rVV10 can give a metal moments that are too large, or that the real one lacks, and can choose the wrong order."], "caution": "Some of these results are doubtful; see the notes after them.", "values": {"formation_energy_eV_per_atom": -1.762, "energy_above_hull_meV_per_atom": 37, "cohesive_energy_eV_per_atom": 4.65, "band_gap_eV": 0.0, "states_at_fermi_level_per_eV_per_atom": 0.29, "unenhanced_sommerfeld_coefficient_mJ_per_K2_per_mol_of_atoms": 0.68, "density_g_per_cm3": 6.53, "volume_Å3_per_atom": 26.64, "magnetic_order": "antiferromagnetic", "kind_of_order_is_decided_in_this_method": false, "net_moment_μB_per_formula_unit": 0.0, "formation_energy_with_spin_orbit_eV_per_atom": -1.74, "band_gap_with_spin_orbit_eV": 0.0, "states_at_fermi_level_with_spin_orbit_per_eV_per_atom": 0.59, "dimensions_of_bonding": 3, "is_polar": false, "nearest_neighbours_Å": {"Th–Se": 2.91, "Pu–Se": 2.97, "Na–Se": 2.99}, "neighbours": {"Na1": "6 Se (2 at 2.99 and 4 at 3.01 Å) [NaSe₆ octahedron]", "Na2": "6 Se (4 at 3.03 and 2 at 3.06 Å) [NaSe₆ octahedron]", "Th": "6 Se (2 at 2.91 and 4 at 2.95 Å) [ThSe₆ octahedron]", "Pu": "6 Se (4 at 2.97 and 2 at 2.98 Å) [PuSe₆ octahedron]", "Se1": "2 Th at 2.95 Å, 1 Pu at 2.98 Å and 3 Na (1 at 2.99 and 2 at 3.03 Å)", "Se2": "1 Th at 2.91 Å, 2 Pu at 2.97 Å and 3 Na (2 at 3.01 and 1 at 3.06 Å)"}, "lowest_mixture_of_other_formulas": [{"formula": "Na2ThSe3", "space_group": "C2/m", "share_of_atoms": 0.75, "formation_energy_eV_per_atom": -1.76, "structure_is_from": "Alexandria"}, {"formula": "PuSe", "space_group": "R-3m", "share_of_atoms": 0.25, "formation_energy_eV_per_atom": -1.914, "structure_is_from": "the Materials Project"}], "energy_above_that_mixture_meV_per_atom": 37}, "structure": {"cell": {"a": 7.331, "b": 4.223, "c": 7.294, "beta": 109.27}, "sites": [["Na", "1a", 0, 0, 0], ["Na", "1e", 0.5, 0.5, 0], ["Th", "1f", 0, 0.5, 0.5], ["Pu", "1g", 0.5, 0, 0.5], ["Se", "2m", 0.2436, 0, 0.7428], ["Se", "2n", 0.2471, 0.5, 0.2597]], "relaxed_in": "r²SCAN+rVV10", "before_relaxation": {"source": "a calculated one from the Alexandria database", "space_group": "P2/m", "cell": {"a": 7.333, "b": 4.248, "c": 7.431, "beta": 109.18}, "sites": [["Na", "1a", 0, 0, 0], ["Na", "1e", 0.5, 0.5, 0], ["Th", "1f", 0, 0.5, 0.5], ["Pu", "1g", 0.5, 0, 0.5], ["Se", "2m", 0.243, 0, 0.7385], ["Se", "2n", 0.2523, 0.5, 0.2656]]}}, "notes_on_the_results": {"notes": ["Through its 6 Se, Na1 shares edges with 6 Na, 4 Th and 2 Pu, and corners with 6 Pu. Through its 6 Se, Na2 shares edges with 6 Na, 2 Th and 4 Pu, and corners with 6 Th. Through its 6 Se, Th shares edges with 6 Na, 2 Th and 4 Pu, and corners with 6 Na. Through its 6 Se, Pu shares edges with 6 Na, 4 Th and 2 Pu, and corners with 6 Na.", "The magnetic order is undecided, since the lowest states are too close to rank with confidence.", "It has no gap, as the valence and conduction bands overlap, by at least 0.33 eV. DFT can miss strong correlation in the 5f bands of plutonium, so the real states at the Fermi level may be quite different.", "With spin–orbit coupling it has no gap, as the valence and conduction bands overlap by at least 0.08 eV. Without it there is none, as they overlap by at least 0.33 eV. The two overlaps come from different k-points, so a change in them needn't all be the coupling's. Spin–orbit coupling's change in the states at the Fermi level is so large that it may come from a sharp peak in the density of states, and is then unreliable."]}, "run_times": {"relaxation_and_ground_state": ["The learned potential PET-OMat, first guess at the structure, which DFT may not use (8 atoms): 9 s on 4 vCPUs (AMD EPYC).", "r²SCAN+rVV10 single point (8 atoms, 48 k-points, spin-polarised): 3.4 min on 4 vCPUs (Intel Xeon).", "r²SCAN+rVV10 single point, 16 runs (spin-polarised): from 29 s (8 atoms, 240 k-points, light settings) to 3.1 min (16 atoms, 216 k-points) on 16 vCPUs (Intel Xeon), summing to 21 min.", "r²SCAN+rVV10 relaxation (8 atoms, 200 k-points, spin-polarised, 6 steps): 3.4 min on 16 vCPUs (Intel Xeon).", "r²SCAN+rVV10 single point with band energies, 3 runs (16 atoms, 216 k-points, spin-polarised): from 3.0 min (bands at 31 k-points) to 3.7 min (bands at 183 k-points) on 16 vCPUs (Intel Xeon), summing to 10 min.", "r²SCAN+rVV10 single point with density of states (16 atoms, 48 k-points, 384-point k-mesh for the density of states, spin-polarised): 1.8 min on 16 vCPUs (Intel Xeon).", "r²SCAN+rVV10+SOC single point with density of states (16 atoms, 48 k-points, 384-point k-mesh for the density of states): 46 min on 16 vCPUs (Intel Xeon).", "r²SCAN+rVV10+SOC single point with band energies (16 atoms, 48 k-points, bands at 13 k-points): 43 min on 16 vCPUs (Intel Xeon).", "Together these used 34 vCPU-hours."]}}